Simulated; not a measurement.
{"formula": "NbRh3", "space_group": "Pm-3m", "property": "relaxed structure and ground state", "method": {"name": "BLYP", "program": "dft", "in_general": "The crystal is relaxed with density functional theory in a plane-wave PAW code, using BLYP, a GGA functional, with spin. DFT starts from a learned potential's guess (PET-MAD or PET-OMat) where that lies near the starting structure, and from the starting structure too where the guess goes far. A few collinear magnetic orders are tried wherever a moment survives, and the relaxation keeps the starting symmetry unless such an order lowers it. All this is at 0 K, for perfectly ordered crystals, without zero-point energy, spin–orbit coupling, a Hubbard U or long-range dispersion forces."}, "values": {"volume_Å3_per_atom": 15.44, "density_g_per_cm3": 10.8, "formation_energy_eV_per_atom": -0.524, "band_gap_eV": 0.0, "magnetic_order": "none"}, "structure": {"cell": {"a": 3.953}, "sites": [["Nb", "1a", 0, 0, 0], ["Rh", "3c", 0, 0.5, 0.5]], "relaxed_in": "BLYP", "starting_structure": "a measured one from the Crystallography Open Database", "before_relaxation": {"space_group": "Pm-3m", "cell": {"a": 3.857}, "sites": [["Nb", "1a", 0, 0, 0], ["Rh", "3c", 0, 0.5, 0.5]]}}, "measured": ["Measured at an unlisted temperature: a = 3.857 Å (Transactions of the Metallurgical Society of AIME 230, 1250, 1964; COD 1539040). The relaxed volume is 7.7% larger."], "notes_on_the_results": {"notes": ["Relaxed NbRh₃: space group Pm-3m, 4 atoms in the primitive cell, 15.44 Å³ per atom, 10.80 g/cm³", "Neighbours: Nb has 12 Rh at 2.80 Å [cuboctahedron]. Rh has 4 Nb at 2.80 Å and 8 Rh at 2.80 Å [cuboctahedron]. The shortest Nb–Nb distance is 3.95 Å.", "Formation energy: −0.524 eV per atom, from bcc Nb (space group Im-3m) and fcc Rh (space group Fm-3m).", "Magnetism: no moments. No lower state came from starting with parallel spins.", "Band gap (BLYP): none, so it is a metal. The density of states at the Fermi level, averaged over about 0.1 eV, is 0.63 per eV per atom."]}, "run_times": {"this_calculation": ["BLYP single point, 4 runs (4 atoms): from 1 s (500 k-points, light settings) to 4 s (256 k-points, spin-polarised) on 4 vCPUs, summing to 11 s.", "BLYP relaxation, 2 runs (4 atoms): 13 s (686 k-points, 6 steps) and 27 s (3,456 k-points, 4 steps) on 4 vCPUs.", "BLYP single point with band energies (4 atoms, 686 k-points, bands at 140 k-points): 3 s on 4 vCPUs (AMD EPYC).", "Together these used 3.6 vCPU-minutes."]}}